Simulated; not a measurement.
{"subject": "a clean grain boundary", "material": "Cu (fcc)", "boundary": "Σ19 (532)[-111] symmetric tilt boundary", "method": "Plane-wave PAW DFT in our DFT code, at 0 K, without vibrations or spin–orbit coupling. The cell is a periodic bicrystal of 82 atoms, with two equivalent boundaries about 12 Å apart. r²SCAN relaxed its atoms (to 0.01 eV/Å, from a shaken start in place of the program's test for saddles) and its third vector, with the other two held at r²SCAN's bulk lattice. The boundary's energy is the bicrystal's excess over the perfect crystal, on the same k-points in the plane. The work of separation is the energy to part one boundary into two faces in the same repeat, so it has no plastic work and no larger reconstruction. The faces are as the cut leaves them, and may keep part of the boundary. r²SCAN relaxed the faces on a coarser mesh, and their energy is on the bicrystal's. The values in PBEsol and RPBE are single points on r²SCAN's structures, scaled evenly to each method's own bulk volume. The bicrystal's mesh has 84 k-points, a Gaussian smearing of 0.15 eV is extrapolated to none, and the smooth cutoff's middle is 450 eV in r²SCAN, 450 eV in PBEsol and 450 eV in RPBE. The search for lower electronic states was on for these energies.", "search": "Potentials only proposed the structures. 748 trials, many with annealing, varied the grains' slide and the boundary's number of atoms, in repeats of up to 2 coincidence cells. Most ran on the learned potential NEP89, and the learned potential PET-MAD ranked the best. The first two searches, which were independent, ended on the same energy. r²SCAN relaxed 5 candidates, and this is the lowest that ended soundly, or the simplest within 0.003 J/m² plus 0.7% of it. The cut is the weakest that the potential found among 77 flat and wavy ones, with the two weakest compared in r²SCAN.", "lab_check": "This sort missed its lab check, of clean boundaries in metals. The median of three of our higher-energy boundaries stood for a polycrystal. The energies were measured hot, and ours are at 0 K. Works of separation are unchecked.", "our_tests": "These are of samples from all our crystals. Of 62 boundaries searched again, about three times as long and from other seeds, 4 fell by 3 to 5% in energy and no other by over 1%. In 30, grains 1.7 times as thick changed the energy by 1.3% on average (at most 6.5%), and the excess volume by 0.03 Å (10% of its mean). Relaxing 13 again, with no symmetry and the program's own tolerances and test for saddles, left 12 within 0.5%, while one grain of the other transformed. On six, VASP's r²SCAN was within 3% of our DFT code's in the work of separation, and in the energy within 4%, or 0.003 J/m² for a twin of 0.02.", "geometry": {"relation": "The upper grain is the lower one turned by 180° about the boundary's normal.", "disorientation_deg": 46.8, "lower_grain's_directions": {"x": "[-111]", "y": "[1-78]"}, "r²SCAN_lattice_constants_A": [3.576, 3.576, 3.576], "in_series": ["symmetric tilt about [-111], at 46.8° (the tilt angle, which is 0° on (110))"]}, "boundary_energy_J_m2": {"r²SCAN": 0.943, "PBEsol": 0.984, "RPBE": 0.766}, "work_of_separation_J_m2": {"r²SCAN": 2.75, "PBEsol": 2.9, "RPBE": 1.9}, "agreement": "The methods agree on the sign of the boundary's energy, and span 23% of r²SCAN's value. The methods agree on the sign of the work of separation, and span 36% of r²SCAN's value.", "r²SCAN_form": {"about": "A bond joins atoms within 3.05 Å. An atom is disturbed if its nearest shells, of twelve or more atoms, lie, as a root mean square, over a tenth of the shortest bond from their places in either grain. A hole's radius is the distance from its middle to the nearest nucleus. Counts are for one boundary.", "excess_volume_A3_per_A2": 0.24, "repeat_in_coincidence_cells": 1, "repeat's_area_A2": 39.4, "the_boundary's_plane_is": "no mirror or glide plane", "disturbed_atoms_per_nm2": 40.6, "net_bonds_missing_per_nm2": 15.2, "bonds_cut_in_separation_per_nm2": 50.8, "shortest_distances_A": {"bicrystal": {"Cu–Cu": 2.31}, "bulk": {"Cu–Cu": 2.53}}, "roomiest_hole's_radius_A": {"bicrystal": 1.97, "bulk": 1.79}}, "r²SCAN_sites": {"about": "The 12 most disturbed of the boundary's unlike sites, and then the bulk's.", "columns": ["element", "height_over_the_boundary_A", "in_each_repeat", "bonds", "shortest_bond_A", "mean_bond_A", "voronoi_volume_A3", "bader_charge_e"], "rows": [["Cu", 0.49, 1, 10, 2.31, 2.45, 11.1, -0.06], ["Cu", -0.52, 1, 11, 2.34, 2.52, 11.6, -0.03], ["Cu", 0.5, 1, 11, 2.41, 2.53, 11.9, -0.03], ["Cu", -0.97, 1, 10, 2.32, 2.52, 12.2, 0.01], ["Cu", -0.52, 1, 11, 2.4, 2.54, 12.1, -0.01], ["Cu", 1.05, 1, 12, 2.51, 2.65, 13.2, 0.06], ["Cu", 0.65, 1, 11, 2.45, 2.56, 12.6, 0.02], ["Cu", 1.9, 1, 11, 2.46, 2.53, 12.0, 0.01], ["Cu", 1.79, 1, 11, 2.34, 2.5, 11.4, -0.02], ["Cu", 0.93, 1, 13, 2.44, 2.62, 12.1, 0.02], ["Cu", -1.47, 1, 11, 2.31, 2.47, 10.9, -0.06], ["Cu", -1.55, 1, 11, 2.41, 2.5, 11.6, -0.03], ["Cu", "bulk", null, 12, 2.53, 2.53, 11.4, 0.0]]}, "r²SCAN_other_forms": [{"repeat_in_coincidence_cells": 2, "boundary_energy_J_m2": 0.972, "excess_volume_A3_per_A2": 0.25}, {"repeat_in_coincidence_cells": 2, "boundary_energy_J_m2": 0.978, "excess_volume_A3_per_A2": 0.22}], "r²SCAN_structure": {"about": "The relaxed bicrystal, in Cartesian Å. One boundary lies at z = 12.13, and the other at about 0.", "cell": [[6.193, 0.0, 0.0], [-2.064, 6.363, 0.0], [0.0, 0.0, 24.251]], "atoms": ["Cu 1.77 2.43 0.49", "Cu -0.33 6.33 0.50", "Cu -0.21 3.87 0.65", "Cu -0.34 1.29 0.93", "Cu 3.75 5.10 1.05", "Cu 3.85 2.66 1.79", "Cu 3.81 0.14 1.90", "Cu 1.78 4.05 2.24", "Cu 1.77 1.41 2.61", "Cu -0.35 5.28 2.75", "Cu -0.26 2.80 3.04", "Cu 5.86 0.27 3.29", "Cu 3.82 4.17 3.68", "Cu 3.84 1.63 4.00", "Cu 1.74 5.50 4.25", "Cu 1.78 2.98 4.55", "Cu 1.74 0.43 4.83", "Cu -0.31 4.29 5.09", "Cu -0.29 1.79 5.39", "Cu 3.81 5.66 5.70", "Cu 3.83 3.16 6.01", "Cu 3.82 0.64 6.27", "Cu 1.76 4.47 6.57", "Cu 1.76 1.95 6.84", "Cu -0.32 5.79 7.12", "Cu -0.31 3.30 7.41", "Cu 5.90 0.79 7.75", "Cu 3.80 4.67 8.09", "Cu 3.83 2.17 8.31", "Cu 1.78 6.02 8.52", "Cu 1.75 3.42 8.87", "Cu 1.77 0.90 9.15", "Cu -0.33 4.81 9.42", "Cu -0.31 2.27 9.72", "Cu 3.94 6.21 10.36", "Cu 3.84 3.65 10.49", "Cu 3.87 1.17 10.58", "Cu 1.80 5.03 10.66", "Cu 1.73 2.24 11.16", "Cu -0.09 6.26 11.60", "Cu -0.11 3.77 11.61", "Cu 2.35 3.93 12.62", "Cu 4.45 0.03 12.63", "Cu 4.34 2.49 12.77", "Cu 4.47 5.07 13.05", "Cu 0.38 1.27 13.18", "Cu 0.28 3.70 13.91", "Cu 0.32 6.23 14.03", "Cu 2.35 2.31 14.37", "Cu 2.36 4.95 14.74", "Cu 4.48 1.08 14.87", "Cu 4.39 3.56 15.17", "Cu -1.73 6.09 15.42", "Cu 0.30 2.19 15.81", "Cu 0.29 4.73 16.13", "Cu 2.39 0.86 16.38", "Cu 2.35 3.39 16.67", "Cu 2.39 5.93 16.96", "Cu 4.44 2.07 17.22", "Cu 4.42 4.57 17.51", "Cu 0.32 0.71 17.82", "Cu 0.30 3.20 18.13", "Cu 0.31 5.72 18.40", "Cu 2.37 1.89 18.69", "Cu 2.37 4.41 18.97", "Cu 4.45 0.57 19.24", "Cu 4.44 3.07 19.54", "Cu -1.77 5.58 19.87", "Cu 0.33 1.70 20.22", "Cu 0.30 4.19 20.43", "Cu 2.35 0.34 20.65", "Cu 2.38 2.94 21.00", "Cu 2.36 5.47 21.28", "Cu 4.46 1.55 21.54", "Cu 4.44 4.09 21.85", "Cu 0.19 0.15 22.49", "Cu 0.28 2.71 22.62", "Cu 0.26 5.20 22.70", "Cu 2.33 1.33 22.78", "Cu 2.40 4.12 23.28", "Cu 4.22 0.11 23.73", "Cu 4.23 2.60 23.73"]}, "run_times": ["search for the boundary's low forms, on the learned potential NEP89 (in LAMMPS) and the learned potential PET-MAD, 2 runs: 340 to 436 s each on 16 vCPUs (AMD EPYC).", "r²SCAN relaxation of the bulk, in our DFT code (1 atoms): 13 s on 16 vCPUs (AMD EPYC).", "r²SCAN relaxation of one form of the boundary, with single points of it and of the perfect crystal, in our DFT code, 3 runs (82 to 86 atoms): 354 to 424 s each on 16 vCPUs (AMD EPYC).", "r²SCAN relaxation of one form of the boundary, with single points of it and of the perfect crystal, in our DFT code, 2 runs (164 to 166 atoms): 483 to 531 s each on 32 vCPUs (AMD EPYC).", "r²SCAN single points of the bicrystal and the perfect crystal, in our DFT code (82 atoms): 1,004 s on 16 vCPUs (AMD EPYC).", "search for the weakest cut, on the learned potential PET-MAD (82 atoms): 121 s on 16 vCPUs (AMD EPYC).", "r²SCAN relaxation and single point of the cleaved cell, in our DFT code, 2 runs (82 atoms): 1,129 to 1,152 s each on 16 vCPUs (AMD EPYC).", "PBEsol relaxation of the bulk, in our DFT code (1 atoms): 12 s on 16 vCPUs (AMD EPYC).", "PBEsol single points of the bicrystal and the perfect crystal, in our DFT code (82 atoms): 641 s on 16 vCPUs (AMD EPYC).", "PBEsol single point of the cleaved cell, in our DFT code (82 atoms): 578 s on 16 vCPUs (AMD EPYC).", "RPBE relaxation of the bulk, in our DFT code (1 atoms): 13 s on 16 vCPUs (AMD EPYC).", "RPBE single points of the bicrystal and the perfect crystal, in our DFT code (82 atoms): 527 s on 16 vCPUs (AMD EPYC).", "RPBE single point of the cleaved cell, in our DFT code (82 atoms): 705 s on 16 vCPUs (AMD EPYC).", "r²SCAN single points of the bicrystal and the perfect crystal, in our DFT code, 2 runs (164 to 166 atoms): 1,335 to 1,415 s each on 32 vCPUs (AMD EPYC)."]}